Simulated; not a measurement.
{"formula": "La2CP", "space_group": "P1", "property": "orbital make-up of the electronic states", "method": {"name": "r²SCAN, with Löwdin's projections of the states", "program": "our DFT code", "known_error": "In our tests on 61 crystals, our DFT code and VASP agreed within 0.05 eV on a centre and 1 point on a share nine times in ten, but another choice of orbitals often changes a share by 10 to 60% of itself, and typically moves a centre by 0.1 eV, or by 0.3 for an early metal's d and 0.7 for a metal's p."}, "notes": ["Our DFT code projects the states on free atoms' orbitals, made orthogonal by Löwdin's method, and our own script averages over energy, so counts and shares are approximate.", "A shell's centre is the mean energy of the middle 80% of its filled states, over all its element's atoms, and its marks are the means around their 10% and 90% points. Its count includes its share of the bonds, so a formally empty shell has one too.", "Energies are from the Fermi level, and states are counted down to −12 eV, or −17 for La 5d, C 2p and P 3p. A shell may have gaps between its marks, so its centre is a mean and needn't be a level. Weight in a distant band can pull a mark far out, and the centre too.", "Densities of states are of both spins, and are converged to about 5%, except beside narrow peaks and in dips. Those at the Fermi level are averaged over about 0.1 eV, so beside a steep edge they take in its tail.", "The rest of the states lies in shells that aren't named, such as most elements' outer s, or in no orbital, as between the atoms. Most metals' empty p shells aren't projected on, so their neighbours' counts and shares take in part of that weight.", "The d shell of La is wide enough to take in part of the neighbours' states, so its weight in the filled states and at the Fermi level can be too high.", "The f shell of La is empty in the free atom, so its count is mixed in from other states, and its weight in the filled states and at the Fermi level depends much on the projection."], "structure": {"cell": {"a": 8.904, "b": 8.953, "c": 9.119, "alpha": 90.45, "beta": 90.08, "gamma": 90.12}, "sites": [["La", "1a", 0, 0, 0], ["La", "1a", -0.0015, 0.8946, 0.5736], ["La", "1a", 0.1202, 0.2549, 0.3556], ["La", "1a", 0.1241, 0.6431, 0.2377], ["La", "1a", 0.2152, 0.2565, 0.7226], ["La", "1a", 0.2327, 0.632, 0.8227], ["La", "1a", 0.3609, 0.8892, 0.4821], ["La", "1a", 0.3678, 0.9911, 0.1188], ["La", "1a", 0.4609, 0.5245, 0.4767], ["La", "1a", 0.4922, 0.4099, 0.1062], ["La", "1a", 0.6023, 0.7616, 0.8584], ["La", "1a", 0.6406, 0.1417, 0.7161], ["La", "1a", 0.7242, 0.7685, 0.231], ["La", "1a", 0.7514, 0.1402, 0.3472], ["La", "1a", 0.8679, 0.3784, 0.968], ["La", "1a", 0.8832, 0.5085, 0.5957], ["C", "1a", 0.123, 0.9496, 0.2659], ["C", "1a", 0.1607, 0.6479, 0.5383], ["C", "1a", 0.1684, 0.4954, 0.5107], ["C", "1a", 0.4244, 0.6778, 0.238], ["C", "1a", 0.4448, 0.7043, 0.0919], ["C", "1a", 0.9214, 0.2383, 0.73], ["C", "1a", 0.9239, 0.1931, 0.5861], ["C", "1a", 0.9738, 0.9196, 0.2831], ["P", "1a", 0.1823, 0.3221, 0.0422], ["P", "1a", 0.2981, 0.953, 0.7958], ["P", "1a", 0.4391, 0.2007, 0.4164], ["P", "1a", 0.5392, 0.4453, 0.7849], ["P", "1a", 0.6782, 0.08, 0.0327], ["P", "1a", 0.6774, 0.8325, 0.5467], ["P", "1a", 0.8011, 0.4571, 0.2844], ["P", "1a", 0.9245, 0.6977, 0.9096]], "relaxed_in": "r²SCAN", "starting_structure": "a calculated one from the Materials Project"}, "values": {"filled_shells": {"La 5d": {"electrons_per_atom": 2.0, "centre_eV": -2.69, "lower_mark_eV": -8.0, "upper_mark_eV": -0.4}, "La 4f": {"electrons_per_atom": 0.2, "centre_eV": -1.98, "lower_mark_eV": -5.4, "upper_mark_eV": -0.2}, "C 2p": {"electrons_per_atom": 3.0, "centre_eV": -4.01, "lower_mark_eV": -8.9, "upper_mark_eV": -1.0}, "P 3p": {"electrons_per_atom": 3.8, "centre_eV": -2.66, "lower_mark_eV": -3.6, "upper_mark_eV": -2.0}}, "states_at_the_fermi_level_per_eV_per_atom": 0.36, "mean_states_per_eV_per_atom_in_ranges_from_the_fermi_level": {"−1.5 to 0 eV": 0.33, "−0.3 to 0 eV": 0.4, "0 to 0.3 eV": 0.49, "0 to 1.5 eV": 0.65}, "shares_at_the_fermi_level_percent": {"La 5d": 66, "C 2p": 13, "La 4f": 10, "P 3p": 5, "the rest": 6}, "states_at_the_fermi_level_per_eV_per_atom_of_its_element": {"La 5d": 0.48, "La 4f": 0.071, "C 2p": 0.18, "P 3p": 0.077}}, "ground_state": {"method": "r²SCAN", "program": "our DFT code", "energy_above_hull_meV_per_atom": 8, "magnetic_order": "none"}, "notes_on_the_results": {"notes": ["Within 1.5 eV of the Fermi level the density of states, per eV and atom and averaged over about 0.1 eV, is highest (1.18) at the upper end of that range. Unaveraged, it is under 0.002, as in a gap or a very light band, from about −1.68 to −0.98 eV."]}, "run_times": {"this_property": ["Our DFT code, r²SCAN single point with density of states (32 atoms, 4×4×4 k-mesh, 8×8×8 k-mesh for the density of states): 14 min on 16 vCPUs (AMD EPYC)."]}}